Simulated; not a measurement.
{"formula": "Ba3NiO4", "space_group": "R-3", "property": "Raman spectrum", "method": {"name": "harmonic modes at Γ, from force constants by displacements in r²SCAN+U, and Raman tensors by perturbation theory in PBEsol, with Placzek's formula for a powder's areas at 532 nm and 300 K, off resonance", "program": "The DFT code, with our own scripts for the modes, their symmetries and their areas", "known_error": "In our tests on 11 magnets with a gap, ten of them with a U, half of 62 measured Raman lines were met within 1.2%, and nine in ten within 3.8%."}, "notes": ["Strongest means of largest area. Widths aren't calculated, and a narrow line may stand taller.", "At third order the DFT code takes a magnet only in a GGA without a U, whose gap is usually far too narrow, and the response may then be several times too large. So the lines' areas, the permittivity and any longitudinal frequency are unsettled, and nothing that rests on them counts as a value.", "Only a few kinds of bond are examined in naming a mode's motion, so it may also stretch others.", "Scattering by magnons is left out.", "The remaining notes are on the crystal's structure and ground state.", "In our tests on oxides of divalent Mn or Ni, the gap in r²SCAN with a U was mostly too narrow, by up to 1.8 eV.", "r²SCAN+U can choose the wrong magnetic order, or give one to a crystal that really has none."], "caution": "Some of these results are doubtful; see the notes after them.", "structure": {"cell": {"a": 7.86, "c": 16.626}, "sites": [["Ba", "18f", 0.0028, 0.4162, 0.2515], ["Ni", "6c", 0, 0, 0.2416], ["O", "3a", 0, 0, 0], ["O", "3b", 0, 0, 0.5], ["O", "18f", 0.0011, 0.7665, 0.2512]], "relaxed_in": "r²SCAN+U (U = 2.4 eV on Ni)", "starting_structure": "a calculated one from the Materials Project"}, "values": {"lines_allowed_by_symmetry": 14, "strongest_line_cm-1": null, "strongest_line_percent_of_area": null, "strongest_line_efficiency_1e-9_per_cm_per_sr": null, "total_efficiency_1e-9_per_cm_per_sr": null, "lines": [{"frequency_cm-1": 61, "symmetry": "Eg", "area_percent_of_strongest": null, "kinetic_energy_and_motion": "Ba 98%"}, {"frequency_cm-1": 72, "symmetry": "Eg", "area_percent_of_strongest": null, "kinetic_energy_and_motion": "Ba 100%"}, {"frequency_cm-1": 88, "symmetry": "Ag", "area_percent_of_strongest": null, "kinetic_energy_and_motion": "Ba 96%"}, {"frequency_cm-1": 96, "symmetry": "Ag", "area_percent_of_strongest": null, "kinetic_energy_and_motion": "Ba 71%, Ni 25%"}, {"frequency_cm-1": 105, "symmetry": "Eg", "area_percent_of_strongest": null, "kinetic_energy_and_motion": "Ba 56%, Ni 34%"}, {"frequency_cm-1": 121, "symmetry": "Ag", "area_percent_of_strongest": null, "kinetic_energy_and_motion": "Ni 52%, Ba 32%, O 16%; shifts NiO₃ groups"}, {"frequency_cm-1": 162, "symmetry": "Eg", "area_percent_of_strongest": null, "kinetic_energy_and_motion": "Ba 44%, Ni 32%, O 24%"}, {"frequency_cm-1": 163, "symmetry": "Ag", "area_percent_of_strongest": null, "kinetic_energy_and_motion": "Ba 93%"}, {"frequency_cm-1": 216, "symmetry": "Ag", "area_percent_of_strongest": null, "kinetic_energy_and_motion": "O 91%; turns NiO₃ groups"}, {"frequency_cm-1": 217, "symmetry": "Eg", "area_percent_of_strongest": null, "kinetic_energy_and_motion": "O 97%; turns NiO₃ groups"}, {"frequency_cm-1": 262, "symmetry": "Ag", "area_percent_of_strongest": null, "kinetic_energy_and_motion": "O 82%, Ni 17%; bends NiO₃ groups"}, {"frequency_cm-1": 277, "symmetry": "Eg", "area_percent_of_strongest": null, "kinetic_energy_and_motion": "O 90%; bends NiO₃ groups"}, {"frequency_cm-1": 547, "symmetry": "Eg", "area_percent_of_strongest": null, "kinetic_energy_and_motion": "O 77%, Ni 23%; stretches Ni–O antisymmetrically"}, {"frequency_cm-1": 568, "symmetry": "Ag", "area_percent_of_strongest": null, "kinetic_energy_and_motion": "O 100%; stretches Ni–O symmetrically"}], "optical_modes_by_where_symmetry_allows_them": {"Raman": "7Ag + 7Eg", "infrared": "8Au + 8Eu"}, "mean_electronic_permittivity_in_PBEsol": null}, "ground_state": {"method": "r²SCAN+U", "program": "dft", "energy_above_hull_meV_per_atom": 30, "magnetic_order": "antiferromagnetic"}, "notes_on_the_results": {"notes": ["By the unsettled areas, the line of largest area, at 568 cm⁻¹ and of symmetry Ag, has an efficiency of 1971 × 10⁻⁹ per cm and steradian, and 53% of the area of all the lines. Together, they have 3688 × 10⁻⁹ per cm and steradian.", "In the vibration at 568 cm⁻¹, with the largest move of an atom taken as 0.1 Å, the first-order changes of length include +0.10 Å for Ni–O (1.85 Å long) and −0.10 to +0.01 Å for Ba–O (2.74 to 2.91 Å long, and changing most at 2.76).", "With a least direct gap of only 0.67 eV in PBEsol, the Raman strengths are rough, and in our test a gap of 1.2 eV gave ZnO the wrong strongest line. They grow fast as a gap narrows, so any error in the gap shows in them, and a laser of 2.33 eV that is near the real gap, or above it, gives other strengths, by resonance.", "A separate calculation of its harmonic spectrum, by frozen waves, found no imaginary mode at its own wavevectors.", "The remaining notes are on the crystal's structure and ground state.", "The crystal's relaxation began in space group R-3c with 16 atoms in the primitive cell, and didn't keep that symmetry."]}, "run_times": {"this_property": ["r²SCAN+U finite-difference Γ-point phonons with their ground state (16 atoms, 4×4×4 k-mesh, spin-polarised): 34 min on 16 vCPUs (AMD EPYC).", "PBEsol single point, 2 runs (spin-polarised): 19 s (16 atoms, 50 k-points) and 21 s (32 atoms, 25 k-points) on 4 vCPUs (AMD EPYC).", "PBEsol single point, 2 runs (spin-polarised): 18 s (16 atoms, 162 k-points) and 26 s (32 atoms, 81 k-points) on 16 vCPUs (AMD EPYC).", "PBEsol DFPT Raman tensors and χ⁽²⁾ with their ground state (16 atoms, 4×4×4 k-mesh, 4×4×4 k-mesh for the field's response in a reduced basis, spin-polarised): 14 min on 16 vCPUs (AMD EPYC).", "PBEsol single point with band energies, 2 runs (16 atoms, 162 k-points, spin-polarised): 23 s (bands at 15 k-points) and 34 s (bands at 92 k-points) on 16 vCPUs (AMD EPYC).", "Together these used 13 vCPU-hours."]}}